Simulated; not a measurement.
{"formula": "HfNb(PO4)3", "space_group": "R3c", "property": "piezoelectric response", "method": {"name": "r²SCAN, from the Berry phases and stresses of strained cells, the Born charges and the vibrations at Γ, at 0 K", "program": "dft", "known_error": "In our tests of r²SCAN on three crystals like wurtzite, d₃₃ was 2 to 20% from the measured one, and a soft crystal's coefficients, or those whose electrons' and atoms' parts largely cancel, can be much further off."}, "notes": ["The coefficients are the independent ones of one domain, in Voigt's notation, with x along a and y in the plane of a and b. e is for a held strain, and d for a free crystal. Both change sign in the inverted crystal.", "The values leave out spin–orbit coupling.", "The remaining notes are on the crystal's structure and ground state.", "In a wide-gap oxide of Ti, V, Nb, Ta, Mo or W, the gap in r²SCAN is typically 0 to 15% below the measured edge of absorption, by our tests."], "caution": "Some of these results are doubtful; see the notes after them.", "structure": {"cell": {"a": 8.781, "c": 22.522}, "sites": [["Hf", "6a", 0, 0, -0.0016], ["Nb", "6a", 0, 0, 0.2155], ["P", "18b", 0.0564, 0.3813, 0.2745], ["O", "18b", 0.0231, 0.1967, 0.5534], ["O", "18b", 0.0439, 0.2003, 0.2647], ["O", "18b", 0.1453, 0.4602, 0.6179], ["O", "18b", 0.1739, 0.4665, 0.3295]], "relaxed_in": "r²SCAN", "starting_structure": "a calculated one from the Materials Project"}, "values": {"largest_longitudinal_e_C_per_m2": 0.08, "largest_longitudinal_d_pC_per_N": 2.6, "largest_shear_d_pC_per_N": 3.0, "size_of_hydrostatic_d_pC_per_N": 0.8, "largest_longitudinal_g_mV_m_per_N": 29.1, "largest_thickness_coupling_k2_percent": 0.0, "largest_shear_thickness_coupling_k2_percent": 0.2, "largest_clamped_film_e31f_C_per_m2": 0.12, "largest_harvesting_figure_GPa": 0.17, "e_C_per_m2": {"e15": 0.01, "e22": 0.06, "e31": 0.06, "e33": -0.04}, "d_pC_per_N": {"d15": -0.1, "d22": 0.6, "d31": 0.9, "d33": -2.6}, "elastic_constants_GPa": {"C11": 218, "C12": 110, "C13": 90.5, "C33": 79.7, "C44": 55.2, "C14": -13.9}}, "ground_state": {"method": "r²SCAN", "program": "dft", "energy_above_hull_meV_per_atom": 0, "magnetic_order": "none"}, "notes_on_the_results": {"notes": ["The longitudinal e is largest in size along (x, y, z) = (0.00, 0.96, 0.28), at +0.08 C/m². Of that, −0.01 comes from the electrons with the atoms held, and +0.09 from the atoms' shifts, to which the vibration at 982 cm⁻¹ (73% O and 27% P, by kinetic energy) gives +0.13.", "A plate's most nearly longitudinal thickness vibration has a coupling k² of under 0.1%, however the plate is cut. A shear thickness vibration's k² is up to 0.2%, with the normal along (x, y, z) = (0.00, 0.61, 0.79). Its motion is along (x, y, z) = (0.00, −0.57, 0.82), with an e of 0.05 C/m² in size and a stiffness at zero field of 18.8 GPa. The static permittivity along that normal is 10.1.", "In a film that its substrate holds in the plane, the transverse coefficient e₃₁,f, which is the charge on its faces for a stretch in the plane, is up to 0.12 C/m² in size, with the film's normal along (x, y, z) = (0.00, −0.39, 0.92). With that normal, e₃₁,f is +0.12 C/m² for a stretch along (x, y, z) = (1.00, 0.00, 0.00), against +0.05 for one across that. Of the +0.12, +0.11 comes from the electrons with the atoms held, and +0.01 from the atoms' shifts. The harvesting figure e₃₁,f²/ε is up to 0.17 GPa, with the normal along (x, y, z) = (0.00, −0.39, 0.92), where the film's relative permittivity is 10.0.", "In size, the largest longitudinal d is 2.6 pC/N, along c. The largest voltage coefficient g of a plate with electrodes on its faces, which is d over the free crystal's permittivity, both along its normal, is 29.1 mV m/N, along c. The largest shear coefficient of any cut is 3.0 pC/N in size, with the field along (x, y, z) = (0.00, 0.62, 0.79), and the shear in a plane that contains the field. The hydrostatic coefficient, which is the polarisation that an equal pressure on all sides gives, is 0.8 pC/N in size. For a field along the polar axis, in whichever sense gives the larger result, the least of the three principal strain coefficients is −0.9 pC/N.", "No total e here reaches 0.1 C/m², and two programs' values can differ by 0.02 C/m², so e and the figures that follow from it are rough."]}, "run_times": {"this_property": ["r²SCAN DFPT Γ-point phonons, permittivity and Born charges with their ground state (34 atoms, 25 k-points, further k-points of its own for the field's response): 3.0 min on 16 vCPUs (Intel Xeon).", "r²SCAN single point with Berry-phase polarisation, 5 runs (34 atoms, 3×3×3 k-mesh): 38 to 63 s each on 4 vCPUs (Intel Xeon), summing to 4.4 min.", "Together these used 66 vCPU-minutes."]}}